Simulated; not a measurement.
{"formula": "LiEu2Si3", "space_group": "C2/m", "property": "Bader charges", "method": {"name": "r²SCAN, with Bader's analysis of the density", "program": "our DFT code", "known_error": "In our tests on over 100 crystals, our DFT code's and VASP's mean charges of an element differed by 0.01 e in the median, and by about 0.3 e at most, in perchlorates, where our DFT code's match a calculation with all the electrons."}, "notes": ["Sites are numbered by element in the order of the structure's list, and are given only where an element's atoms differ by 0.05 e or more.", "A Bader charge is not an oxidation state: in a salt it's usually smaller, and in an alloy it also counts how the atoms share the space.", "Our own script averages the atoms' charges, and gives any maximum of the density on a bond between two like atoms of a non-metal or metalloid to those atoms.", "Electrons between the atoms, as in an electride, count as an atom's unless the density has a maximum there.", "The remaining notes are on the crystal's structure and ground state.", "r²SCAN puts Eu's filled 4f levels too high, which narrows the gap of a compound of divalent Eu or closes it, and its volume can be 5% too small.", "r²SCAN can choose the wrong magnetic order in a metal."], "structure": {"cell": {"a": 15.327, "b": 4.505, "c": 7.788, "beta": 104.73}, "sites": [["Li", "4i", 0.2134, 0, 0.2705], ["Eu", "4i", 0.3771, 0, 0.0635], ["Eu", "4i", 0.3872, 0, 0.5692], ["Si", "4i", 0.044, 0, 0.1467], ["Si", "4i", 0.0462, 0, 0.6488], ["Si", "4i", 0.2037, 0, 0.7141]], "relaxed_in": "r²SCAN", "starting_structure": "a calculated one from the Materials Project"}, "values": {"mean_charges_e": {"Li": 0.84, "Eu": 1.27, "Si": -1.13}, "charges_of_unlike_sites_e": {"Eu1": 1.3, "Eu2": 1.24, "Si1": -1.02, "Si2": -0.85, "Si3": -1.51}, "mean_basin_volumes_Å3": {"Li": 3.7, "Eu": 21.0, "Si": 28.1}}, "ground_state": {"method": "r²SCAN", "program": "our DFT code", "energy_above_hull_meV_per_atom": 0, "magnetic_order": "antiferromagnetic"}, "run_times": {"this_property": ["Our DFT code, r²SCAN single point with Bader charges (24 atoms, 216 k-points, spin-polarised): 83 s on 16 vCPUs (AMD EPYC)."]}}